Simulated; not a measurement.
{"formula": "SiO2", "space_group": "P4_12_12", "property": "dielectric response", "method": {"name": "r²SCAN perturbation theory, at 0 K", "program": "dft", "known_error": "In our tests against measurements, in r²SCAN, electronic permittivities of main-group and closed-shell compounds were typically 4% too high (65 crystals), and static ones under 20 were 4% off (85, mostly measured at room temperature)."}, "notes": ["The indices and the reflectance, at normal incidence, hold well below the gap and above the vibrations, and the polarisability is by Clausius and Mossotti's relation. A single permittivity is a mean over directions, and the single index and the reflectance follow from the mean electronic permittivity. The principal indices are listed lowest first, and the birefringence is their spread.", "Tensors have x along a and y in the plane of a and b, and a Born tensor is that of the atom at its site's listed position, with a row for each direction of the field.", "The listed frequencies are harmonic, at Γ and transverse, with each degenerate set given once. Stability away from Γ wasn't calculated.", "The static permittivity is for a cell that keeps its shape, so it leaves out any part from a piezoelectric strain.", "The remaining notes are on the crystal's structure and ground state.", "A real form can lie above another if it is made at high pressure or temperature. DFT can also misrank two forms, as r²SCAN puts rutile above anatase, and hcp Co above bcc.", "The gap in r²SCAN is typically 20 to 30% too narrow, by our tests."], "caution": "The crystal's structure or ground state is in some doubt; see the notes after the results.", "values": {"static_permittivity": 3.92, "electronic_permittivity": 2.2, "ionic_permittivity": 1.72, "refractive_index": 1.48, "principal_refractive_indices": [1.481, 1.485, 1.485], "birefringence": 0.004, "reflectance_below_the_gap": 0.038, "electronic_polarisability_Å3_per_formula_unit": 2.93, "static_permittivity_tensor": [[3.99, 0, 0], [0, 3.99, 0], [0, 0, 3.78]], "electronic_permittivity_tensor": [[2.2, 0, 0], [0, 2.2, 0], [0, 0, 2.19]], "born_charges_e": [{"site": "Si", "mean": 3.34, "tensor": [[3.35, 0.02, -0.17], [0.02, 3.35, 0.17], [0.33, -0.33, 3.3]]}, {"site": "O", "mean": -1.67, "tensor": [[-2.29, 0.22, 0.79], [0.16, -1.06, -0.07], [0.78, -0.21, -1.65]]}], "infrared_active_frequencies_cm-1": [152, 273, 293, 382, 470, 495, 617, 787, 793, 1084, 1088, 1199], "permittivity_that_each_adds": [0.05, 0.01, 0.09, 0.11, 0.57, 0.2, 0.05, 0.06, 0.0, 0.4, 0.19, 0.01], "other_optical_frequencies_cm-1": [49, 120, 229, 283, 366, 378, 420, 445, 782, 786, 1081, 1085, 1134], "highest_polar_longitudinal_frequency_cm-1": 1246}, "measured": ["The measured highest infrared-active phonon that isn't an LO mode is 1196 cm⁻¹, by infrared spectroscopy, on a powder (quoted by Coh and Vanderbilt, arXiv:0806.3737, 2008).", "The measured electronic permittivity is 2.2, along c (quoted by Donadio et al., arXiv:cond-mat/0308077, 2003).", "The measured electronic permittivity is 2.21, in the basal plane (quoted by Donadio et al., arXiv:cond-mat/0308077, 2003).", "The measured refractive index is 1.484, for light polarised along c (Swanson and Tatge, 1953).", "The measured refractive index is 1.486, for light polarised in the basal plane (Swanson and Tatge, 1953).", "A measured frequency includes anharmonicity, which a harmonic one leaves out, and a mode that the measurement doesn't see can lie higher.", "An index that is measured with visible or near-infrared light lies above its long-wavelength limit, and the more so the nearer the light is to the gap.", "Measured: highest zone-centre phonon 1196 cm⁻¹ (powder, infrared spectroscopy).", "Measured: refractive index 1.48 (low (α) cristobalite, at 589 nm, mean index).", "Measured: refractive index 1.484 (α-cristobalite, at 589.2 nm).", "Measured: refractive index 1.48 (cristobalite, average index).", "Measured: size of the birefringence 0.003 (β-cristobalite (low), at 589 nm).", "Measured: size of the birefringence 0.003 (α-cristobalite, single crystal, average value for the natural mineral).", "Measured: size of the birefringence 0.003 (α-cristobalite, at 589 nm, approximate value).", "Measured: static permittivity 3.81 (cristobalite, ceramic, microwave frequency)."], "structure": {"cell": {"a": 4.982, "c": 6.921}, "sites": [["Si", "4a", 0.1979, 0.1979, 0], ["O", "8b", 0.1086, 0.7617, 0.4311]], "relaxed_in": "r²SCAN", "starting_structure": "a calculated one from the Materials Project"}, "ground_state": {"method": "r²SCAN", "program": "dft", "energy_above_hull_meV_per_atom": 7, "magnetic_order": "none"}, "notes_on_the_results": {"notes": ["Of the 1.72 that the ions add to the mean permittivity, 0.57 comes from the vibration at 470 cm⁻¹ (kinetic energy 71% O and 29% Si), 0.40 from that at 1084 cm⁻¹ (77% O and 23% Si) and 0.20 from that at 495 cm⁻¹ (69% O and 31% Si). The lowest vibration that adds 0.1 or more is at 382 cm⁻¹ (78% O and 22% Si), and adds 0.11. The polar vibrations' mean frequency, weighted by what each adds and taken over inverse squares, is 532 cm⁻¹. That leaves out those under 293 cm⁻¹, which together add only 0.06.", "The lowest optical vibration's kinetic energy is 98% O, and the highest one's 78% O and 22% Si.", "The remaining notes are on the crystal's structure and ground state.", "The crystal's relaxation began in space group P2_12_12_1 with 24 atoms in the primitive cell, and ended within 0.03 Å of the higher symmetry of space group P4_12_12.", "The crystal lies 7 meV per atom above another structure of this formula, a measured one (COD 9005017) in space group P3_221."]}, "run_times": {"this_property": ["r²SCAN DFPT Γ-point phonons, permittivity and Born charges with their ground state (12 atoms, 64 k-points, further k-points of its own for the field's response): 20 s on 16 vCPUs (AMD EPYC)."]}}